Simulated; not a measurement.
{"formula": "In3AlSb4", "space_group": "P-43m", "property": "dielectric response", "method": {"name": "r²SCAN perturbation theory for the field, and r²SCAN+rVV10 finite displacements for the vibrations, at 0 K", "program": "dft", "known_error": "In our tests against measurements, in r²SCAN, electronic permittivities of main-group and closed-shell compounds were typically 4% too high (65 crystals), and static ones under 20 were 4% off (85, mostly measured at room temperature)."}, "notes": ["In our tests on crystals that have gaps under 1.5 eV and no Pb or Bi, the electronic permittivity was up to 40% off.", "The indices and the reflectance, at normal incidence, hold well below the gap and above the vibrations, and the polarisability is by Clausius and Mossotti's relation.", "Tensors have x along a and y in the plane of a and b, and a Born tensor is that of the atom at its site's listed position, with a row for each direction of the field.", "The listed frequencies are harmonic, at Γ and transverse, with each degenerate set given once. Stability away from Γ wasn't calculated.", "The static permittivity is for a cell that keeps its shape, so it leaves out any part from a piezoelectric strain.", "The values leave out spin–orbit coupling.", "The remaining notes are on the crystal's structure and ground state.", "Without spin–orbit coupling, a narrow gap in r²SCAN+rVV10 of a compound of Sb, Te, Hg or Tl can be too wide as well as too narrow.", "With spin–orbit coupling a gap in r²SCAN+rVV10 is usually too narrow, so it needn't be nearer the real one than the gap without."], "caution": "Some of these results are doubtful; see the notes after them.", "structure": {"cell": {"a": 6.427}, "sites": [["In", "3c", 0, 0.5, 0.5], ["Al", "1a", 0, 0, 0], ["Sb", "4e", 0.2415, 0.2415, 0.2415]], "relaxed_in": "r²SCAN+rVV10", "starting_structure": "an ordered model of a disordered alloy, made by putting other elements into a structure from the Materials Project or the Crystallography Open Database and relaxing it with the learned potential PET-OMat"}, "values": {"static_permittivity": 15.2, "electronic_permittivity": 13.3, "ionic_permittivity": 1.88, "refractive_index": 3.65, "principal_refractive_indices": [3.653, 3.653, 3.653], "birefringence": 0.0, "reflectance_below_the_gap": 0.325, "electronic_polarisability_Å3_per_formula_unit": 51.0, "static_permittivity_tensor": [[15.2, 0, 0], [0, 15.2, 0], [0, 0, 15.2]], "electronic_permittivity_tensor": [[13.3, 0, 0], [0, 13.3, 0], [0, 0, 13.3]], "born_charges_e": [{"site": "In", "mean": 2.26, "tensor": [[2.1, 0, 0], [0, 2.35, 0], [0, 0, 2.35]]}, {"site": "Al", "mean": 1.8}, {"site": "Sb", "mean": -2.15, "tensor": [[-2.15, -0.08, -0.08], [-0.08, -2.15, -0.08], [-0.08, -0.08, -2.15]]}], "infrared_active_frequencies_cm-1": [51, 163, 176, 296], "permittivity_that_each_adds": [0.16, 0.11, 1.22, 0.39], "other_optical_frequencies_cm-1": [39, 147, 148, 178], "highest_polar_longitudinal_frequency_cm-1": 300}, "ground_state": {"method": "r²SCAN+rVV10", "program": "dft", "energy_above_hull_meV_per_atom": 6, "magnetic_order": "none"}, "notes_on_the_results": {"notes": ["The least direct gap is only 0.59 eV in r²SCAN, whose gaps are usually too narrow, so the electronic permittivity and the figures that follow from it may be too large. In our tests r²SCAN's ε∞ was 7% above measurement in GaAs, but 29% in Cu₂O, whose band edge has d states.", "Of the 1.88 that the ions add to the mean permittivity, 1.22 comes from the vibration at 176 cm⁻¹ (kinetic energy 50% In and 49% Sb), 0.39 from that at 296 cm⁻¹ (87% Al and 12% Sb) and 0.16 from that at 51 cm⁻¹ (57% Sb and 35% In). The polar vibrations' mean frequency, weighted by what each adds and taken over inverse squares, is 131 cm⁻¹.", "The lowest optical vibration's kinetic energy is 55% In and 45% Sb, and the highest one's 87% Al and 12% Sb.", "The remaining notes are on the crystal's structure and ground state.", "Another structure of this formula, one built by analogy with a form of In₃GaSb₄, in space group I-42m, lies 5 meV per atom below the crystal."]}, "run_times": {"this_property": ["r²SCAN+rVV10 finite-difference Γ-point phonons with their ground state (8 atoms, 128 k-points): 30 s on 16 vCPUs (AMD EPYC).", "r²SCAN DFPT permittivity and Born charges with their ground state (8 atoms, 128 k-points, 128-point k-mesh for the density and further k-points of its own for the field's response): 32 s on 16 vCPUs (AMD EPYC).", "Together these used 17 vCPU-minutes."]}}